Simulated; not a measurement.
{"material": "amorphous Ta₀.₆Pr₀.₄O₂.₁ on 4H-SiC", "family": "amorphous insulators on GaN and silicon carbide", "design": {"channel": "4H-SiC", "host": "Ta", "guest": "Pr", "share": 0.4, "nitrogen": 0}, "what": "band alignment of amorphous Ta₀.₆Pr₀.₄O₂.₁ on 4H-SiC(0001)", "method": "The line-up is the mean of 10 stacks in r²SCAN, and the insulator's edges are the median of 6 vibrating cells in dielectric-dependent PBE0. All were quenched with the learned potential PET-MAD. The channel's edges are HSE06's, with spin–orbit coupling. The code is our DFT code, but for the channel's lattice and spin–orbit shift and the permittivity, which are VASP's. The interfaces are abrupt, with no interlayer. A stack has a gap if r²SCAN gives it over 0.3 eV at its one k-point. The others are averaged in, and the barriers are unsound if they are the majority. The optical permittivity is from r²SCAN in VASP.", "check_against_measurements": {"summary": "Barriers for holes were compared with 18 photoemission values from three groups, mostly of simple oxides on GaN. A change of insulator within one group's values was 0.63 eV off, against 1.03 eV for predicting no change, but among the metal oxides alone it was hardly better than predicting no change. Barriers for electrons failed the same check (1.6 eV off, no better than no change), and oxynitrides, the interface's own dipole and the other properties are unchecked.", "properties": {"barrier for holes": {"bar": "missed, with an error in a change of 0.63 eV, where 0.5 was allowed and predicting no change gives 1.03", "least_change_taken_as_resolved": "0.65 eV"}}, "failed": {"barrier for electrons": "an error in a change of 1.63 eV, against a bar of 0.50 and 1.60 for predicting no change"}}, "caveats": ["The learned potential treated Pr as La. DFT has Pr with its 4f shell in the core, so the edges leave out any 4f levels.", "The hybrid's gaps of these glasses can miss those of real films by about 2 eV either way. Silica's is 9.9 eV against a measured 8.9 (Afanas'ev and Stesmans, 2000), and MgO's barriers on GaN are 2.3 eV for holes and 0.1 for electrons, against a measured 1.2 and 2.8 (Supardan and colleagues, 2019)."], "caution": "Some of these results are doubtful; see the notes after them.", "percent_of_stacks_with_a_gap": 100.0, "channel_gap_ev": 3.137, "values": {"electron_barrier_ev": 0.282, "hole_barrier_ev": 2.444, "insulator_gap_ev": 5.863, "density_g_cm3": 6.969, "optical_permittivity": 3.899}, "standard_errors_of_sampling": {"electron_barrier_ev": 0.103, "hole_barrier_ev": 0.098, "insulator_gap_ev": 0.085, "density_g_cm3": 0.073, "optical_permittivity": 0.045}, "definitions": "The barrier for holes is the channel's valence edge less the insulator's, and that for electrons is the insulator's conduction edge less the channel's. By our own rule, the glass's valence edge passes over one filled level for every 20 anions, which in oxides usually puts it 0.2 to 0.7 eV under the highest, and with nitrogen can put it further. Its conduction edge passes over up to as many empty levels that are spread over fewer than ten atoms.", "notes_on_the_results": {"known_limit": "Against 12 measured cases on GaN and SiC, ten of this method's conduction edges were within about 0.8 eV, as often high as low. MgO's was about 3 eV too low, and that of an oxide of Al and Ti 1.5 eV too high. So a change in the barrier for electrons between insulators was no better than predicting none. Where our DFT code holds a lanthanide's 4f shell in the core, it uses pslibrary's PAW files with an added f projector. That projector was set by agreement with VASP, so a repeat in VASP isn't wholly independent. "}, "run_times": ["r²SCAN and HSE06 on the channel's crystal in our DFT code (8 atoms): 8 s on 16 vCPUs (Intel Xeon).", "melt, quench and vibrations of the glass with PET-MAD, 6 runs (93 atoms): 1,239 to 1,942 s each on 4 vCPUs (AMD EPYC).", "r²SCAN relaxation of the glass in our DFT code, 6 runs (93 atoms): 182 to 461 s each on 16 vCPUs (AMD EPYC).", "levels of the glass in our DFT code, once with HSE06 and twice with dielectric-dependent PBE0, 6 runs (93 atoms): 188 to 237 s each on 16 vCPUs (AMD EPYC).", "melt and quench of the insulator on the channel with PET-MAD, 10 runs (273 atoms): 677 to 1,231 s each on 16 vCPUs (AMD EPYC, Intel Xeon).", "r²SCAN relaxation of the stack in our DFT code, 10 runs (369 atoms): 244 to 785 s each on 16 vCPUs (AMD EPYC, Intel Xeon)."]}